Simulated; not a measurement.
{"formula": "Sr2Pd3Al4Si", "space_group": "P-4m2", "property": "Bader charges", "method": {"name": "r²SCAN, with Bader's analysis of the density", "program": "our DFT code", "known_error": "In our tests on over 100 crystals, our DFT code's and VASP's mean charges of an element differed by 0.01 e in the median, and by about 0.3 e at most, in perchlorates, where our DFT code's match a calculation with all the electrons."}, "notes": ["Sites are numbered by element in the order of the structure's list, and are given only where an element's atoms differ by 0.05 e or more.", "A Bader charge is not an oxidation state: in a salt it's usually smaller, and in an alloy it also counts how the atoms share the space.", "Our own script averages the atoms' charges, and gives any maximum of the density on a bond between two like atoms of a non-metal or metalloid to those atoms.", "Electrons between the atoms, as in an electride, count as an atom's unless the density has a maximum there."], "values": {"mean_charges_e": {"Sr": 1.37, "Pd": -2.23, "Al": 1.38, "Si": -1.59}, "charges_of_unlike_sites_e": {"Pd1": -1.58, "Pd2": -2.55, "Al1": 1.41, "Al2": 1.41, "Al3": 1.36}, "mean_basin_volumes_Å3": {"Sr": 18.3, "Pd": 30.8, "Al": 10.9, "Si": 27.2}}, "structure": {"cell": {"a": 4.344, "c": 10.588}, "sites": [["Sr", "2g", 0, 0.5, 0.246], ["Pd", "1a", 0, 0, 0], ["Pd", "2g", 0, 0.5, 0.6261], ["Al", "1c", 0.5, 0.5, 0.5], ["Al", "1d", 0, 0, 0.5], ["Al", "2g", 0, 0.5, 0.8693], ["Si", "1b", 0.5, 0.5, 0]], "relaxed_in": "r²SCAN", "starting_structure": "a calculated one from the Alexandria database"}, "ground_state": {"method": "r²SCAN", "program": "our DFT code", "energy_above_hull_meV_per_atom": 93, "magnetic_order": "none"}, "run_times": {"this_property": ["Our DFT code, r²SCAN single point with Bader charges (10 atoms, 432 k-points): 25 s on 4 vCPUs (AMD EPYC)."]}}